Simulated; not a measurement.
{"formula": "CaSnO3", "space_group": "Pnma", "property": "surface energy and band edges", "of": {"face": "(0 1 0)", "terminations": ["CaO, with O at 1.55 Å beneath it as cut", "O, with Sn at 0.43 Å beneath it as cut"]}, "method": {"name": "r²SCAN on a slab, with HSE06 for the band edges that are marked so", "program": "dft", "known_error": "In our tests on ten faces, ionisation energies were on average 0.4 eV off in HSE06 and 0.8 in r²SCAN, and up to 1.1 and 1.7 too low (MgO), and seven faces' affinities 0.3 and 0.4 eV off on average, and up to 0.9 and 1.2; the surface energy is untested."}, "notes": ["The band edges are the crystal's own, and leave out the face's states in the gap, which either side may hold.", "The cut breaks 19.1 Ca–O (2.35 to 2.80 Å) and 6.4 Sn–O (2.07 Å) bonds per nm², for the two new faces together.", "The slab's two sides differ, so its energy and stress are their means, and any pair of numbers is in the order of the terminations.", "The slab is bare and stoichiometric. A learned potential (PET-OMat) chose its cut and starting positions, from which r²SCAN relaxed it, with its middle held. A reconstruction may have been missed.", "The values leave out spin–orbit coupling.", "The remaining notes are on the crystal's structure and ground state.", "The gap in r²SCAN is typically 20 to 30% too narrow, by our tests."], "structure": {"cell": {"a": 5.684, "b": 7.894, "c": 5.513}, "sites": [["Ca", "4c", 0.0533, 0.25, 0.4859], ["Sn", "4a", 0, 0, 0], ["O", "4c", 0.4615, 0.25, 0.6034], ["O", "8d", 0.2012, 0.5542, 0.6978]], "relaxed_in": "r²SCAN", "starting_structure": "a measured one from the Crystallography Open Database", "slab": {"atoms": 60, "thickness_A": 23.7, "surface_cell": {"a": 5.51, "b": 5.68, "gamma": 90.0}}}, "values": {"mean_surface_energy_J_per_m2": 1.39, "ionisation_energy_eV": [5.21, 6.71], "electron_affinity_eV": [1.96, 3.46], "ionisation_energy_hse06_eV": [5.95, 7.38], "electron_affinity_hse06_eV": [1.76, 3.19], "filled_surface_states_above_valence_top_eV": 0.35, "empty_surface_states_below_conduction_bottom_eV": 0.99, "mean_tensile_surface_stress_averaged_over_directions_N_per_m": 1.4, "outer_atoms_move_out_from_slab_middle_A": [{"Ca": -0.2, "O": -0.01}, {"O": -0.04}]}, "measured": ["Measured on CaSnO3 (Pnma): ionisation energy 8.305 eV (film, 12 nm, in situ UPS).", "Measured on CaSnO3 (Pnma): ionisation energy 8.207 eV (film, 17 nm, in situ UPS)."], "ground_state": {"method": "r²SCAN", "program": "dft", "energy_above_hull_meV_per_atom": 0, "magnetic_order": "none"}, "run_times": {"this_property": ["The learned potential PET-OMat, first guess at the structure, which DFT may not use (20 atoms): 11 s on 4 vCPUs (AMD EPYC).", "The learned potential PET-OMat, screening and relaxations of candidate slabs, 3 runs (at most 128 atoms): from 95 s (1 face) to 5.3 min (13 faces) on 16 vCPUs, summing to 8.8 min.", "r²SCAN single point, 5 runs (cell with vacuum): from 26 s (40 atoms, 16 k-points) to 2.3 min (60 atoms, 16 k-points) on 16 vCPUs, summing to 4.7 min.", "r²SCAN single point, 8 runs: from 8 s (20 atoms, 4×4×4 k-mesh) to 1.8 min (40 atoms, 12 k-points, cell with vacuum) on 4 vCPUs (AMD EPYC), summing to 7.4 min.", "r²SCAN relaxation in a fixed cell, 6 runs (9 k-points, cell with vacuum): from 41 s (40 atoms, 4 steps) to 3.7 min (60 atoms, 7 steps) on 16 vCPUs, summing to 10 min.", "r²SCAN single point with band energies, 3 runs (60 atoms, cell with vacuum): from 2.1 min (12 k-points, bands at 22 k-points) to 2.9 min (16 k-points, bands at 28 k-points) on 16 vCPUs (AMD EPYC), summing to 7.8 min.", "r²SCAN single point with band energies, 2 runs (20 atoms, bands at 1 k-point): 5 s (24 k-points) and 6 s (36 k-points) on 4 vCPUs (AMD EPYC).", "HSE06 single point with band energies (20 atoms, 24 k-points, bands at 3 k-points): 62 s on 16 vCPUs (AMD EPYC).", "HSE06 single point, 3 runs (40 atoms, cell with vacuum): from 5.8 min (9 k-points) to 5.9 min (6 k-points) on 16 vCPUs, summing to 18 min.", "Together these used 14 vCPU-hours.", "These runs were for 3 cuts of its faces together."]}}